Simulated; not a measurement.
{"formula": "PtP2S6", "space_group": "C2", "property": "electric field gradients and quadrupole couplings", "method": {"name": "r²SCAN+rVV10", "program": "dft", "known_error": "In our tests on 74 crystals, 83 quadrupole couplings of various elements lay typically 10% from the measured ones, and within 25% four times in five, though small ones can be far off."}, "notes": ["The gradients are for atoms at rest. Vzz is the tensor's principal value of largest size. A coupling is the size of eQVzz/h, for the isotope's tabulated quadrupole moment Q (Stone, IAEA, INDC(NDS)-0833, 2021). A site's number counts its element's sites in the structure's order.", "Spin–orbit coupling is left out, which can move the gradients at and beside Pt. In our tests it moved some heavy elements' by next to nothing, and Bi's in Bi₂Se₃ by over half.", "The remaining notes are on the crystal's structure and ground state.", "The gap in r²SCAN+rVV10 is typically 20 to 30% too narrow, by our tests."], "values": {"sites": {"Pt": {"Vzz_1e21_V_per_m2": null}, "P": {"Vzz_1e21_V_per_m2": -1.08, "asymmetry": 0.23}, "S1": {"Vzz_1e21_V_per_m2": -19.5, "asymmetry": 0.74, "Vzz_axis": "at 86° to its shortest bond (to P)", "isotope": "33S", "quadrupole_coupling_size_MHz": 32.8, "highest_NQR_line_MHz": 17.8}, "S2": {"Vzz_1e21_V_per_m2": -19.6, "asymmetry": 0.73, "Vzz_axis": "at 86° to its shortest bond (to P)", "isotope": "33S", "quadrupole_coupling_size_MHz": 32.9, "highest_NQR_line_MHz": 17.9}, "S3": {"Vzz_1e21_V_per_m2": -19.8, "asymmetry": 0.72, "Vzz_axis": "at 86° to its shortest bond (to P)", "isotope": "33S", "quadrupole_coupling_size_MHz": 33.2, "highest_NQR_line_MHz": 18.0}}}, "structure": {"cell": {"a": 5.784, "b": 10.016, "c": 6.705, "beta": 106.22}, "sites": [["Pt", "2a", 0, 0, 0], ["P", "4c", 0.0548, 0.6667, 0.1679], ["S", "4c", 0.2378, 0.8411, 0.2447], ["S", "4c", 0.2372, 0.1596, 0.2427], ["S", "4c", 0.2398, -0.0002, 0.7568]], "relaxed_in": "r²SCAN+rVV10", "starting_structure": "a calculated one from the Alexandria database"}, "ground_state": {"method": "r²SCAN+rVV10", "program": "dft", "energy_above_hull_meV_per_atom": 8, "magnetic_order": "none"}, "notes_on_the_results": {"notes": ["In 10²¹ V/m², Vzz comes out as +1.48 (asymmetry 0.55) at Pt. That isn't given as a value, since it's what is left of large parts that cancel, on which our codes have disagreed.", "By Löwdin's projections, S1's p orbital along the axis of Vzz holds 1.78 electrons, and the two across it 1.31 each on average; S2's p orbital along the axis of Vzz holds 1.79 electrons, and the two across it 1.31 each on average; S3's p orbital along the axis of Vzz holds 1.78 electrons, and the two across it 1.31 each on average. These counts move charge from anions to cations, so they compare only between sites with like neighbours, and to about 0.03 electron. In our tests such counts followed large changes of a gradient, but not always those of about 10%."]}, "run_times": {"this_property": ["r²SCAN+rVV10 single point with electric field gradients (9 atoms, 192 k-points): 20 s on 4 vCPUs (AMD EPYC).", "r²SCAN+rVV10 single point (9 atoms, 192 k-points): 26 s on 4 vCPUs (AMD EPYC).", "Together these used 3.1 vCPU-minutes."]}}